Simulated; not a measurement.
{"formula": "YNb2O5N", "space_group": "P1", "property": "spin–orbit splittings at the band edges", "method": {"name": "r²SCAN with spin–orbit coupling", "program": "dft", "known_error": "In our tests on 11 semiconductors with no atom heavier than tellurium, r²SCAN's split-off energies were typically 5% under the measured ones (in Carrier and Wei, arXiv:cond-mat/0403409), while its gaps are usually too narrow, and its spin splittings have had only one test against measurement (Sakano et al., arXiv:1205.3005)."}, "notes": ["The bands, and so the gap, were made self-consistent with spin–orbit coupling, with no atom moved.", "Coordinates of k are in the reciprocal axes of the conventional cell.", "The remaining notes are on the crystal's structure and ground state.", "The gap in r²SCAN is typically 20 to 30% too narrow, by our tests."], "caution": "The crystal's structure or ground state is in some doubt; see the notes after the results.", "structure": {"cell": {"a": 5.251, "b": 5.645, "c": 14.878, "alpha": 89.76, "beta": 89.96, "gamma": 89.88}, "sites": [["Y", "1a", 0, 0, 0], ["Y", "1a", 0.0018, 0.4835, 0.4996], ["Y", "1a", 0.5002, 0.4682, 0.0007], ["Y", "1a", 0.5061, 0.9551, 0.5001], ["Nb", "1a", 0.0686, 0.0326, 0.6647], ["Nb", "1a", 0.069, 0.5407, 0.831], ["Nb", "1a", 0.4384, 0.4165, 0.3318], ["Nb", "1a", 0.4388, 0.9157, 0.168], ["Nb", "1a", 0.5548, 0.4183, 0.6723], ["Nb", "1a", 0.5683, 0.9252, 0.8393], ["Nb", "1a", 0.9235, 0.5463, 0.1698], ["Nb", "1a", 0.9545, 0.0407, 0.3404], ["O", "1a", 0.1089, 0.8654, 0.24], ["O", "1a", 0.1121, 0.3664, 0.2574], ["O", "1a", 0.1695, 0.3224, 0.9149], ["O", "1a", 0.1711, 0.8091, 0.5842], ["O", "1a", 0.2099, 0.6765, 0.092], ["O", "1a", 0.2777, 0.7935, 0.9097], ["O", "1a", 0.2825, 0.2855, 0.5924], ["O", "1a", 0.3323, 0.6362, 0.4154], ["O", "1a", 0.3327, 0.1445, 0.0861], ["O", "1a", 0.3907, 0.0947, 0.7372], ["O", "1a", 0.6041, 0.1006, 0.2565], ["O", "1a", 0.6695, 0.6303, 0.5847], ["O", "1a", 0.7146, 0.8006, 0.0892], ["O", "1a", 0.7229, 0.2871, 0.4062], ["O", "1a", 0.7857, 0.6752, 0.9081], ["O", "1a", 0.793, 0.1547, 0.591], ["O", "1a", 0.8309, 0.8077, 0.4169], ["O", "1a", 0.8319, 0.3232, 0.0864], ["O", "1a", 0.8858, 0.359, 0.7403], ["O", "1a", 0.8959, 0.8645, 0.758], ["N", "1a", 0.2223, 0.1576, 0.4071], ["N", "1a", 0.3734, 0.5933, 0.7561], ["N", "1a", 0.607, 0.6007, 0.2386], ["N", "1a", 0.6656, 0.153, 0.9131]], "relaxed_in": "r²SCAN", "starting_structure": "a calculated one from the Materials Project"}, "values": {"r²SCAN_gap_without_the_coupling_eV": 3.0, "r²SCAN_gap_with_the_coupling_eV": 2.99, "valence_top_at": "zone-boundary point k = (0, 0, 0.5)", "conduction_bottom_at": "zone-boundary point k = (0, 0, 0.5)", "valence_spin_splitting_meV": 0, "valence_spin_splitting_coefficient_α_eV_Å": "under 0.05", "conduction_spin_splitting_meV": 0, "conduction_spin_splitting_coefficient_α_eV_Å": "under 0.05"}, "ground_state": {"method": "r²SCAN", "program": "dft", "energy_above_hull_meV_per_atom": 65, "magnetic_order": "none"}, "notes_on_the_results": {"notes": ["Without the coupling, neither edge is a threefold level that lies clear of the other bands, so no split-off energy is given.", "Spins at the valence edge: the band's two branches lie within 1 meV of each other. Near the zone-boundary point k = (0, 0, 0.5) they have no splitting that is linear in k, or one with a coefficient under 0.05 eV Å. The fit gives about 0.029, which is too small to be resolved here.", "Spins at the conduction edge: the band's two branches lie within 1 meV of each other. Near the zone-boundary point k = (0, 0, 0.5) they have no splitting that is linear in k, or one with a coefficient under 0.05 eV Å. The fit gives about 0.030, which is too small to be resolved here.", "The remaining notes are on the crystal's structure and ground state.", "Another structure of this formula, one from the Materials Project in space group P1 too but with its atoms arranged differently, lies 7 meV per atom below the crystal."]}, "run_times": {"this_property": ["r²SCAN+SOC single point with band energies (36 atoms, 24 k-points, with a search for the band edges over many further k-points): 4.2 min on 16 vCPUs (Intel Xeon)."]}}